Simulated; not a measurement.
{"formula": "FeTaO4", "space_group": "P2/c", "property": "infrared spectrum", "method": {"name": "r²SCAN+U (U = 2.5 eV on Fe), from the harmonic vibrations at Γ and the Born charges, with those charges from Berry phases, and with the electronic permittivity in HSE06", "program": "dft", "known_error": "In our tests of r²SCAN on 200 measured infrared and Raman lines of 41 crystals, half of the frequencies were within 1.6% and nine in ten within 7%, soft ones worst, but no intensity was compared with a measurement; none of those tests was on a magnet."}, "notes": ["In our tests HSE06's electronic permittivity was 5% below the measured one in MnO, and 7 to 25% below PBEsol+U's in four oxides.", "By symmetry, the optical modes are 8Ag + 10Bg, seen in Raman spectra alone; and 7Au + 8Bu, seen in infrared spectra alone.", "Only a few kinds of bond are examined in naming a mode's motion, so it may also stretch others.", "The lines are at their harmonic, transverse frequencies. Stability away from Γ wasn't calculated. Intensities are areas, averaged over directions and for a mole of the formula as it's written. A relative one has the largest as 100, and is null where symmetry forbids the line. Brackets give the direction of the field that is absorbed. Only the main shares of the kinetic energy are given.", "The values leave out spin–orbit coupling.", "The remaining notes are on the crystal's structure and ground state.", "In our tests on oxides, the gap in r²SCAN with a U missed measured ones by 0.5 eV on average, and was about as often too wide as too narrow.", "r²SCAN+U can choose the wrong magnetic order, or give one to a crystal that really has none."], "caution": "Some of these results are doubtful; see the notes after them.", "values": {"infrared_active_lines": 15, "strongest_line_cm-1": 452, "its_intensity_km_per_mol": 1561, "total_intensity_km_per_mol": 8401, "highest_polar_longitudinal_frequency_cm-1": 828, "lines": [{"frequency_cm-1": 113, "symmetry": "Bg", "relative_intensity": null, "raman_active": true, "kinetic_energy": "Ta 89%"}, {"frequency_cm-1": 130, "symmetry": "Ag", "relative_intensity": null, "raman_active": true, "kinetic_energy": "Ta 70%, Fe 24%"}, {"frequency_cm-1": 157, "symmetry": "Bg", "relative_intensity": null, "raman_active": true, "kinetic_energy": "Ta 60%, Fe 34%"}, {"frequency_cm-1": 199, "symmetry": "Bu (⊥ b)", "relative_intensity": 17, "raman_active": false, "kinetic_energy": "Fe 38%, Ta 34%, O 28%"}, {"frequency_cm-1": 215, "symmetry": "Bg", "relative_intensity": null, "raman_active": true, "kinetic_energy": "Fe 74%, Ta 16%"}, {"frequency_cm-1": 218, "symmetry": "Bu (⊥ b)", "relative_intensity": 11, "raman_active": false, "kinetic_energy": "O 75%, Fe 19%"}, {"frequency_cm-1": 220, "symmetry": "Bg", "relative_intensity": null, "raman_active": true, "kinetic_energy": "O 79%, Fe 18%"}, {"frequency_cm-1": 228, "symmetry": "Bu (⊥ b)", "relative_intensity": 46, "raman_active": false, "kinetic_energy": "O 80%"}, {"frequency_cm-1": 235, "symmetry": "Au (∥ b)", "relative_intensity": 1, "raman_active": false, "kinetic_energy": "Fe 67%, Ta 27%"}, {"frequency_cm-1": 266, "symmetry": "Bu (⊥ b)", "relative_intensity": 78, "raman_active": false, "kinetic_energy": "O 48%, Fe 44%", "motion": "stretches Fe–O"}, {"frequency_cm-1": 267, "symmetry": "Ag", "relative_intensity": null, "raman_active": true, "kinetic_energy": "Fe 71%, Ta 22%"}, {"frequency_cm-1": 278, "symmetry": "Au (∥ b)", "relative_intensity": 85, "raman_active": false, "kinetic_energy": "O 79%"}, {"frequency_cm-1": 305, "symmetry": "Ag", "relative_intensity": null, "raman_active": true, "kinetic_energy": "O 97%"}, {"frequency_cm-1": 327, "symmetry": "Bg", "relative_intensity": null, "raman_active": true, "kinetic_energy": "O 93%"}, {"frequency_cm-1": 338, "symmetry": "Bu (⊥ b)", "relative_intensity": 34, "raman_active": false, "kinetic_energy": "O 48%, Fe 44%", "motion": "stretches Fe–O"}, {"frequency_cm-1": 341, "symmetry": "Bg", "relative_intensity": null, "raman_active": true, "kinetic_energy": "Fe 58%, Ta 21%, O 21%"}, {"frequency_cm-1": 351, "symmetry": "Au (∥ b)", "relative_intensity": 3, "raman_active": false, "kinetic_energy": "O 98%"}, {"frequency_cm-1": 375, "symmetry": "Ag", "relative_intensity": null, "raman_active": true, "kinetic_energy": "O 100%", "motion": "stretches Fe–O"}, {"frequency_cm-1": 398, "symmetry": "Bg", "relative_intensity": null, "raman_active": true, "kinetic_energy": "O 97%", "motion": "stretches Fe–O"}, {"frequency_cm-1": 427, "symmetry": "Ag", "relative_intensity": null, "raman_active": true, "kinetic_energy": "O 96%"}, {"frequency_cm-1": 443, "symmetry": "Au (∥ b)", "relative_intensity": 33, "raman_active": false, "kinetic_energy": "O 99%"}, {"frequency_cm-1": 452, "symmetry": "Bu (⊥ b)", "relative_intensity": 100, "raman_active": false, "kinetic_energy": "O 89%", "motion": "stretches Ta–O and Fe–O"}, {"frequency_cm-1": 479, "symmetry": "Bg", "relative_intensity": null, "raman_active": true, "kinetic_energy": "O 98%", "motion": "stretches Ta–O"}, {"frequency_cm-1": 484, "symmetry": "Bu (⊥ b)", "relative_intensity": 4, "raman_active": false, "kinetic_energy": "O 97%", "motion": "stretches Ta–O"}, {"frequency_cm-1": 514, "symmetry": "Ag", "relative_intensity": null, "raman_active": true, "kinetic_energy": "O 99%", "motion": "stretches Ta–O"}, {"frequency_cm-1": 533, "symmetry": "Au (∥ b)", "relative_intensity": 20, "raman_active": false, "kinetic_energy": "O 96%", "motion": "stretches Ta–O and Fe–O"}, {"frequency_cm-1": 581, "symmetry": "Bu (⊥ b)", "relative_intensity": 93, "raman_active": false, "kinetic_energy": "O 93%", "motion": "stretches Ta–O"}, {"frequency_cm-1": 608, "symmetry": "Bg", "relative_intensity": null, "raman_active": true, "kinetic_energy": "O 99%", "motion": "stretches Fe–O and Ta–O"}, {"frequency_cm-1": 611, "symmetry": "Au (∥ b)", "relative_intensity": 5, "raman_active": false, "kinetic_energy": "O 100%", "motion": "stretches Fe–O and Ta–O"}, {"frequency_cm-1": 624, "symmetry": "Ag", "relative_intensity": null, "raman_active": true, "kinetic_energy": "O 97%", "motion": "stretches Ta–O"}, {"frequency_cm-1": 668, "symmetry": "Bg", "relative_intensity": null, "raman_active": true, "kinetic_energy": "O 95%", "motion": "stretches Ta–O"}, {"frequency_cm-1": 772, "symmetry": "Au (∥ b)", "relative_intensity": 7, "raman_active": false, "kinetic_energy": "O 100%", "motion": "stretches Ta–O"}, {"frequency_cm-1": 822, "symmetry": "Ag", "relative_intensity": null, "raman_active": true, "kinetic_energy": "O 99%", "motion": "stretches Ta–O and Fe–O"}]}, "structure": {"cell": {"a": 4.654, "b": 5.629, "c": 5.013, "beta": 90.14}, "sites": [["Fe", "2e", 0, 0.165, 0.25], ["Ta", "2f", 0.5, 0.6782, 0.25], ["O", "4g", 0.2316, 0.1159, 0.9153], ["O", "4g", 0.2755, 0.3873, 0.4228]], "relaxed_in": "r²SCAN+U (U = 2.5 eV on Fe)", "starting_structure": "a calculated one from the Alexandria database"}, "ground_state": {"method": "r²SCAN+U", "program": "dft", "energy_above_hull_meV_per_atom": 0, "magnetic_order": "antiferromagnetic"}, "notes_on_the_results": {"notes": ["The second strongest line, at 581 cm⁻¹, is 93% as strong as the strongest, so a small error could make them change places.", "The Born charges, as means over directions and each element's atoms, are 4.27 for Fe, 6.68 for Ta and −2.74 for O. A line's dipole needn't follow from the mean Born charges, since their principal values run from −4.66 to −1.23 for O."]}, "run_times": {"this_property": ["r²SCAN+U finite-difference Γ-point phonons with their ground state (24 atoms, 75 k-points, spin-polarised): 8.3 min on 16 vCPUs (AMD EPYC).", "r²SCAN+U single point with Berry-phase polarisation, 19 runs (24 atoms, 120 k-points, spin-polarised): 19 to 40 s each on 16 vCPUs (AMD EPYC), summing to 11 min.", "HSE06 single point (24 atoms, 18 k-points, spin-polarised): 30 s on 16 vCPUs (AMD EPYC).", "HSE06 DFPT permittivity and Born charges with their ground state (24 atoms, 18 k-points, further k-points of its own for the field's response, spin-polarised): 4.5 min on 32 vCPUs (AMD EPYC).", "Together these used 7.7 vCPU-hours."]}}